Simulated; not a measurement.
{"formula": "Y3In2Ga2", "space_group": "C2/m", "property": "orbital make-up of the electronic states", "method": {"name": "r²SCAN, with Löwdin's projections of the states", "program": "our DFT code", "known_error": "In our tests on 61 crystals, our DFT code and VASP agreed within 0.05 eV on a centre and 1 point on a share nine times in ten, but another choice of orbitals often changes a share by 10 to 60% of itself, and typically moves a centre by 0.1 eV, or by 0.3 for an early metal's d and 0.7 for a metal's p."}, "notes": ["Our DFT code projects the states on free atoms' orbitals, made orthogonal by Löwdin's method, and our own script averages over energy, so counts and shares are approximate.", "A shell's centre is the mean energy of the middle 80% of its filled states, over all its element's atoms, and its marks are the means around their 10% and 90% points. Its count includes its share of the bonds, so a formally empty shell has one too.", "Energies are from the Fermi level, and states are counted down to −17 eV. A shell may have gaps between its marks, so its centre is a mean and needn't be a level. Weight in a distant band can pull a mark far out, and the centre too.", "Densities of states are of both spins, and are converged to about 5%, except beside narrow peaks and in dips. Those at the Fermi level are averaged over about 0.1 eV, so beside a steep edge they take in its tail.", "The rest of the states lies in shells that aren't named, such as most elements' outer s, or in no orbital, as between the atoms. Most metals' empty p shells aren't projected on, so their neighbours' counts and shares take in part of that weight.", "The d shell of Y is wide enough to take in part of the neighbours' states, so its weight in the filled states and at the Fermi level can be too high.", "These states are calculated without spin–orbit coupling, which would split In 5p."], "caution": "The crystal's structure or ground state is in some doubt; see the notes after the results.", "values": {"filled_shells": {"Y 4d": {"electrons_per_atom": 2.0, "centre_eV": -1.73, "lower_mark_eV": -5.9, "upper_mark_eV": -0.2}, "In 5s": {"electrons_per_atom": 1.1, "centre_eV": -5.73, "lower_mark_eV": -7.7, "upper_mark_eV": -2.7}, "In 5p": {"electrons_per_atom": 2.3, "centre_eV": -2.07, "lower_mark_eV": -5.4, "upper_mark_eV": -0.6}, "Ga 4s": {"electrons_per_atom": 1.0, "centre_eV": -6.99, "lower_mark_eV": -9.1, "upper_mark_eV": -3.2}, "Ga 4p": {"electrons_per_atom": 2.4, "centre_eV": -2.74, "lower_mark_eV": -6.9, "upper_mark_eV": -0.8}}, "states_at_the_fermi_level_per_eV_per_atom": 0.63, "mean_states_per_eV_per_atom_in_ranges_from_the_fermi_level": {"−1.5 to 0 eV": 0.67, "−0.3 to 0 eV": 0.65, "0 to 0.3 eV": 0.59, "0 to 1.5 eV": 0.49}, "shares_at_the_fermi_level_percent": {"Y 4d": 68, "In 5p": 15, "Ga 4p": 11, "Ga 4s": 1, "In 5s": 1, "the rest": 5}, "states_at_the_fermi_level_per_eV_per_atom_of_its_element": {"Y 4d": 1.0, "In 5s": 0.017, "In 5p": 0.32, "Ga 4s": 0.028, "Ga 4p": 0.24}}, "structure": {"cell": {"a": 11.498, "b": 4.063, "c": 8.164, "beta": 113.66}, "sites": [["Y", "2a", 0, 0, 0], ["Y", "4i", 0.1899, 0, 0.6542], ["In", "4i", 0.4605, 0, 0.6591], ["Ga", "4i", 0.3132, 0, 0.0586]], "relaxed_in": "r²SCAN", "starting_structure": "a calculated one from the Alexandria database"}, "ground_state": {"method": "r²SCAN", "program": "our DFT code", "energy_above_hull_meV_per_atom": 52, "magnetic_order": "ferromagnetic", "kind_of_order_is_decided_in_this_method": false}, "notes_on_the_results": {"notes": ["Within 1.5 eV of the Fermi level the density of states, per eV and atom and averaged over about 0.1 eV, is highest (0.95) at −1.10 eV. It stays above half of that from −2.08 to −0.73 eV, which reaches beyond those 1.5 eV. Within 1.5 eV of the Fermi level it is lowest (0.32) at +1.20 eV.", "The remaining notes are on the crystal's structure and ground state.", "The magnetic order is undecided, since the lowest states are too close to rank with confidence. DFT often gives a metal weak moments that the real one lacks, so this one's may not be real."]}, "run_times": {"this_property": ["Our DFT code, r²SCAN single point with density of states, 2 runs (7 atoms, 17×17×17 k-mesh for the density of states, spin-polarised): 3.4 min (9×9×9 k-mesh) and 5.1 min (14×14×14 k-mesh) on 16 vCPUs (AMD EPYC)."]}}